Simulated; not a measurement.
{"formula": "C14H12N2O3", "space_group": "Cc", "property": "Bader charges", "method": {"name": "r²SCAN+rVV10, with Bader's analysis of the density", "program": "our DFT code", "known_error": "In our tests on over 100 crystals, our DFT code's and VASP's mean charges of an element differed by 0.01 e in the median, and by about 0.3 e at most, in perchlorates, where our DFT code's match a calculation with all the electrons."}, "notes": ["Sites are numbered by element in the order of the structure's list, and are given only where an element's atoms differ by 0.05 e or more.", "A Bader charge is not an oxidation state: in a salt it's usually smaller, and in an alloy it also counts how the atoms share the space.", "Our own script averages the atoms' charges, and gives any maximum of the density on a bond between two like atoms of a non-metal or metalloid to those atoms.", "The remaining notes are on the crystal's structure and ground state.", "In a crystal of molecules, the gap in r²SCAN+rVV10 was typically 35 to 45% narrower than by G₀W₀ in our tests."], "values": {"mean_charges_e": {"C": 0.23, "H": 0.12, "O": -1.18, "N": -0.53}, "charges_of_unlike_sites_e": {"C1": 0.41, "C2": 0.0, "C3": 0.43, "C4": 0.59, "C5": -0.02, "C6": 0.65, "C7": 0.01, "C8": 0.93, "C9": -0.04, "C10": -0.03, "C11": -0.04, "C12": -0.03, "C13": -0.04, "C14": 0.36, "H1": 0.07, "H2": 0.07, "H3": 0.09, "H4": 0.07, "H5": 0.64, "H6": 0.07, "H7": 0.05, "H8": 0.08, "H9": 0.06, "H10": 0.08, "H11": 0.05, "H12": 0.1}, "mean_basin_volumes_Å3": {"C": 9.6, "H": 5.8, "O": 16.1, "N": 14.0}}, "structure": {"cell": {"a": 10.306, "b": 13.18, "c": 8.329, "beta": 91.43}, "sites": [["C", "4a", 0, 0.0055, 0], ["C", "4a", 0.0145, 0.1952, 0.3954], ["C", "4a", 0.018, 0.2983, 0.3492], ["C", "4a", 0.0628, 0.1649, 0.5434], ["C", "4a", 0.0679, 0.3704, 0.4544], ["C", "4a", 0.1174, 0.238, 0.6503], ["C", "4a", 0.1178, 0.3411, 0.6051], ["C", "4a", 0.1679, 0.4161, 0.7154], ["C", "4a", 0.2747, 0.133, 0.1617], ["C", "4a", 0.2951, 0.2355, 0.1925], ["C", "4a", 0.3085, 0.0609, 0.2785], ["C", "4a", 0.349, 0.2662, 0.3389], ["C", "4a", 0.3634, 0.091, 0.4241], ["C", "4a", 0.3839, 0.1943, 0.4555], ["H", "4a", 0.0036, 0.0761, 0.0674], ["H", "4a", 0.0517, 0.0151, 0.8879], ["H", "4a", 0.0693, 0.4496, 0.4201], ["H", "4a", 0.1636, 0.4956, 0.6736], ["H", "4a", 0.1955, 0.27, 0.8475], ["H", "4a", 0.2324, 0.1092, 0.0474], ["H", "4a", 0.268, 0.2922, 0.1036], ["H", "4a", 0.2911, 0.019, 0.7556], ["H", "4a", 0.3644, 0.3458, 0.3652], ["H", "4a", 0.3891, 0.0361, 0.516], ["H", "4a", 0.3991, 0.4839, 0.9736], ["H", "4a", 0.4722, 0.3589, 0.8121], ["O", "4a", 0.0619, 0.0692, 0.6002], ["O", "4a", 0.165, 0.2072, 0.7915], ["O", "4a", 0.2128, 0.3961, 0.8511], ["N", "4a", 0.4338, 0.2327, 0.6023], ["N", "4a", 0.474, 0.1657, 0.6997]], "relaxed_in": "r²SCAN+rVV10", "starting_structure": "a measured one from the Crystallography Open Database"}, "ground_state": {"method": "r²SCAN+rVV10", "program": "our DFT code", "energy_above_hull_meV_per_atom": 283, "magnetic_order": "none"}, "notes_on_the_results": {"notes": ["The remaining notes are on the crystal's structure and ground state.", "Its volume ends 8% smaller than in the measured structure from which it began. The calculation leaves out thermal and zero-point expansion."]}, "run_times": {"this_property": ["Our DFT code, r²SCAN+rVV10 single point with Bader charges (62 atoms, 72 k-points): 36 s on 16 vCPUs (AMD EPYC)."]}}